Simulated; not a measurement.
{"material": "amorphous SiO₂/largely crystalline HfO₂ with an oxide layer of Nb", "family": "dipole layers between amorphous silica and largely crystalline hafnia", "design": {"dopant": "Nb", "codopant": null, "share": 50}, "added_cations_1e14_per_cm2": {"Nb": 7.26}, "method": "Learned potentials made this structure. NEP89 quenched the two films, and PET-MAD relaxed them, and then, with every mass set to 25 u, melted the middle of the stack at 5000 K, held it at 3200 K for 4.5 ps, cooled it to 1400 K in 9 ps and then to 100 K, and relaxed it. r²SCAN at 500 eV (PAW, Γ point, dipole correction) then relaxed it for up to 12 steps, towards 0.12 eV/Å. Atoms tagged 0 stayed where the potentials put them, and those tagged 2 moved as one body. The undoped stacks' and crystalline oxides' values were calculated beforehand in the DFT code, with the same PAW files. A threshold shift is the vacuum step of a blank, which is the same stack with a layer of HfO₂, less this stack's.", "check_against_measurements": "This method missed its check: for six elements, differences between mean shifts were 0.32 V off, where 0.25 was allowed and predicting no change gives 0.44. That supports a large change's direction, and not its size. The other quantities are unchecked. No measured shift was compared for Nb.", "limits": "There is no silicon channel, gate metal or fixed charge, and the layer was put at the interface by hand. The potentials have no explicit long-range electrostatics. PET-MAD's energies favour large dipoles more than r²SCAN's do, so it probably exaggerates differences between layers. The slab's free faces can set its gap. The melt's height is fixed by an assumed volume for each oxide, which the added thickness mostly repeats.", "note": "This is one small glass. Its step scatters from glass to glass by 0.6 to 1.2 V, depending on the layer, so only the mean of many is a prediction. A state's shares are as the DFT code divides it among the atoms, and another division would give other shares.", "zero_of_the_shifts": "The blank only adds HfO₂ to HfO₂, which should shift nothing, yet its vacuum step lies 0.26 ± 0.05 V from that of the stack with no layer, for an unknown cause. So the zero of these shifts is unsure by about that much, and those from the blank were mostly more negative than the measured ones. This layer's mean shift is negative from the blank and positive from the stack with no layer, so the calculation doesn't show which way it moves a threshold.", "threshold_shift_of_all_cells_V": {"mean": -0.194, "standard_error": 0.054, "cells": 128, "mean_from_the_stack_with_no_layer": 0.071}, "r2SCAN": {"vacuum_step_hafnia_less_silica_eV": -1.512, "slab_gap_eV": 3.326, "highest_filled_state_shares": {"O": 0.95, "Si": 0.0, "Hf": 0.05, "Nb": 0.0}, "lowest_empty_state_shares": {"O": 0.3, "Si": 0.0, "Hf": 0.01, "Nb": 0.69}, "threshold_shift_V": -0.412, "largest_force_left_eV_per_angstrom": 0.101, "dopants": {"Nb": {"effective_coordination_number": 4.66, "oxygen_bond_angstrom": 1.907, "share_of_its_oxygens_on_Si": 0.19, "share_of_its_oxygens_on_Hf": 0.55}}, "Si_O_Si_bridges": 45, "oxygens_on_one_Si": 6, "O_O_bonds": 0}, "structure_from_the_learned_potentials": {"cell_angstrom": [10.5, 10.5, 30.0], "elements": "O O O O O Si O Si O O O O Si O Si O Si O Si O O O O Si O Si Si Si O Si O O O Si O Si Si O Si Si O O Si O O Si O Si O O O O O O O Si Si O O O O Si O O O O O O Si O O Si O O O O Hf O Hf Hf Hf Hf O O O O O O O Hf O O O O O O Hf O Hf Hf O O O O O O Hf O O O O Hf O Hf O O O Hf O Hf O O O O Hf O O O O O Hf Hf Hf O O Hf Hf O O Hf O Hf Hf Hf Nb Nb O O O O O O O O Nb Nb O Nb O O Nb O O O Nb O O O O O Nb O", "tags": "1110100010101001100111111110100100011111110100100011001110100000010000101121112222212122212111212212111121221121212122222211221222121111121121121111111111111111111111111111", "positions_angstrom": [[3.925, 2.02, 10.211], [2.298, 7.796, 10.037], [5.908, 5.436, 11.77], [7.817, 4.798, 8.105], [0.041, 3.727, 12.215], [1.522, 1.25, 6.355], [5.402, 3.393, 7.849], [4.64, 0.647, 6.486], [6.792, 10.144, 12.861], [2.52, 8.545, 5.535], [4.158, 4.828, 9.852], [1.077, 5.396, 6.835], [4.364, 0.596, 9.534], [9.558, 6.74, 8.067], [8.636, 4.002, 6.949], [9.252, 1.14, 9.277], [1.976, 7.212, 11.527], [3.071, 0.876, 6.241], [10.462, 2.067, 8.708], [1.485, 8.298, 12.619], [9.222, 8.714, 12.977], [7.571, 6.587, 9.978], [4.943, 1.546, 12.543], [10.035, 5.101, 11.505], [10.462, 7.902, 15.281], [7.854, 9.053, 12.245], [6.153, 0.712, 11.814], [1.106, 8.886, 6.252], [6.97, 7.717, 12.181], [4.436, 5.568, 5.854], [0.708, 10.421, 5.792], [0.759, 2.655, 9.994], [4.964, 9.688, 5.852], [10.241, 6.297, 6.647], [1.336, 2.779, 5.749], [8.513, 0.593, 15.769], [4.328, 5.209, 11.415], [7.423, 1.6, 11.26], [3.68, 2.34, 11.802], [8.783, 0.798, 10.78], [3.385, 6.433, 11.889], [9.602, 4.913, 9.958], [2.011, 4.146, 6.382], [8.362, 9.733, 10.841], [1.316, 8.785, 7.879], [4.153, 4.334, 8.333], [2.132, 1.93, 12.17], [5.995, 3.208, 6.324], [0.04, 7.7, 5.869], [4.352, 5.691, 7.474], [8.628, 5.607, 12.2], [9.66, 0.025, 14.808], [7.597, 3.036, 6.218], [9.241, 5.176, 5.98], [3.034, 10.192, 9.461], [0.652, 2.357, 11.586], [7.277, 6.278, 11.55], [9.753, 3.099, 7.69], [7.561, 9.885, 16.382], [5.626, 4.54, 5.459], [3.855, 8.33, 7.774], [4.02, 8.399, 6.144], [4.667, 7.1, 5.408], [5.421, 1.825, 5.72], [1.115, 1.322, 7.9], [5.455, 10.457, 10.552], [2.792, 3.655, 7.735], [5.012, 0.698, 8.07], [2.661, 8.774, 8.796], [3.067, 4.83, 5.34], [3.847, 3.882, 12.199], [8.626, 5.834, 9.035], [5.177, 8.453, 17.851], [5.687, 3.116, 20.781], [2.21, 2.05, 24.659], [0.915, 5.689, 14.825], [4.024, 9.6, 20.567], [5.598, 8.323, 20.524], [7.46, 8.447, 24.232], [2.209, 5.861, 23.137], [0.46, 8.448, 24.235], [0.46, 3.197, 24.234], [7.46, 6.974, 22.844], [9.153, 0.297, 20.968], [0.459, 9.699, 22.65], [2.289, 6.896, 17.118], [0.461, 1.726, 22.844], [5.711, 7.302, 24.658], [0.46, 4.449, 22.652], [5.878, 6.779, 19.151], [9.208, 9.741, 24.606], [1.964, 4.087, 16.856], [3.949, 5.889, 19.118], [5.93, 5.962, 17.154], [9.209, 2.05, 24.658], [9.257, 3.012, 20.769], [3.961, 8.447, 24.235], [7.459, 1.725, 22.844], [2.671, 1.093, 15.444], [5.709, 5.861, 23.136], [3.928, 2.9, 19.024], [2.127, 3.075, 20.698], [5.741, 5.61, 20.94], [7.625, 8.017, 19.024], [2.21, 7.301, 24.66], [7.594, 5.588, 19.149], [5.709, 0.612, 23.134], [9.21, 7.3, 24.66], [5.731, 0.376, 20.999], [2.435, 8.367, 20.277], [3.958, 4.447, 22.653], [0.486, 9.46, 20.515], [7.459, 9.698, 22.648], [2.021, 6.731, 19.16], [3.958, 9.697, 22.651], [0.434, 0.364, 19.159], [2.207, 9.742, 24.608], [2.209, 0.612, 23.135], [0.46, 6.975, 22.845], [9.21, 0.612, 23.133], [5.71, 2.051, 24.659], [5.709, 4.493, 24.61], [7.893, 6.253, 14.923], [9.241, 5.617, 21.007], [7.46, 3.197, 24.235], [3.96, 1.725, 22.845], [1.846, 10.092, 14.523], [3.959, 6.974, 22.848], [7.458, 4.448, 22.651], [2.207, 4.492, 24.611], [7.475, 4.163, 20.557], [9.21, 5.862, 23.136], [7.43, 9.47, 20.511], [2.154, 5.6, 20.959], [9.204, 8.277, 20.852], [2.263, 1.591, 19.269], [3.941, 4.309, 20.497], [9.209, 4.49, 24.608], [7.398, 0.325, 19.04], [5.699, 1.75, 19.27], [5.71, 9.743, 24.608], [0.43, 4.156, 20.533], [9.122, 1.541, 19.275], [3.96, 3.197, 24.236], [5.96, 5.955, 15.399], [5.755, 9.268, 16.336], [10.06, 1.147, 11.77], [9.281, 1.483, 16.966], [5.709, 7.905, 15.089], [1.977, 1.421, 17.236], [0.983, 2.258, 15.062], [9.225, 6.724, 17.364], [7.487, 2.813, 19.032], [4.609, 0.12, 15.75], [9.198, 6.896, 19.44], [2.409, 5.569, 15.863], [9.715, 4.259, 16.199], [9.562, 6.16, 15.718], [3.988, 0.376, 19.037], [4.083, 5.683, 14.964], [0.362, 2.848, 16.674], [3.94, 2.511, 14.866], [0.315, 8.004, 19.049], [0.347, 5.54, 19.067], [5.744, 2.356, 15.413], [7.406, 1.49, 14.955], [0.765, 6.132, 11.493], [5.733, 2.171, 17.18], [2.234, 0.32, 21.001], [6.286, 4.089, 14.99], [0.303, 9.13, 14.004], [0.338, 2.84, 18.736]]}, "structure_after_r2SCAN": {"cell_angstrom": [10.5, 10.5, 30.0], "elements": "O O O O O Si O Si O O O O Si O Si O Si O Si O O O O Si O Si Si Si O Si O O O Si O Si Si O Si Si O O Si O O Si O Si O O O O O O O Si Si O O O O Si O O O O O O Si O O Si O O O O Hf O Hf Hf Hf Hf O O O O O O O Hf O O O O O O Hf O Hf Hf O O O O O O Hf O O O O Hf O Hf O O O Hf O Hf O O O O Hf O O O O O Hf Hf Hf O O Hf Hf O O Hf O Hf Hf Hf Nb Nb O O O O O O O O Nb Nb O Nb O O Nb O O O Nb O O O O O Nb O", "tags": "1110100010101001100111111110100100011111110100100011001110100000010000101121112222212122212111212212111121221121212122222211221222121111121121121111111111111111111111111111", "positions_angstrom": [[3.997, 2.009, 10.189], [2.314, 7.784, 10.027], [5.896, 5.635, 11.734], [7.817, 4.798, 8.105], [0.192, 3.855, 12.197], [1.522, 1.25, 6.355], [5.402, 3.393, 7.849], [4.64, 0.647, 6.486], [6.874, 10.166, 12.938], [2.52, 8.545, 5.535], [4.154, 4.827, 9.854], [1.077, 5.396, 6.835], [4.408, 0.562, 9.546], [9.558, 6.74, 8.067], [8.636, 4.002, 6.949], [9.289, 1.13, 9.332], [1.987, 7.261, 11.532], [3.071, 0.876, 6.241], [10.462, 2.067, 8.708], [1.666, 8.429, 12.607], [9.413, 9.033, 13.386], [7.624, 6.641, 9.998], [4.928, 1.442, 12.52], [10.043, 5.173, 11.51], [11.012, 7.926, 15.363], [8.096, 9.139, 12.496], [6.184, 0.641, 11.834], [1.106, 8.886, 6.252], [7.294, 7.749, 12.357], [4.436, 5.568, 5.854], [0.708, 10.421, 5.792], [0.773, 2.705, 9.962], [4.964, 9.688, 5.852], [10.241, 6.297, 6.647], [1.336, 2.779, 5.749], [9.26, 0.677, 16.158], [4.355, 5.229, 11.412], [7.437, 1.554, 11.27], [3.758, 2.329, 11.778], [8.857, 0.823, 10.859], [3.312, 6.364, 11.9], [9.635, 4.949, 9.959], [2.011, 4.146, 6.382], [8.597, 9.737, 11.048], [1.316, 8.785, 7.879], [4.153, 4.334, 8.333], [2.189, 2.006, 12.122], [5.995, 3.208, 6.324], [0.04, 7.7, 5.869], [4.352, 5.691, 7.474], [8.597, 5.521, 12.203], [10.395, 0.186, 15.153], [7.597, 3.036, 6.218], [9.241, 5.176, 5.98], [3.059, 10.18, 9.476], [0.719, 2.457, 11.561], [7.336, 6.358, 11.576], [9.753, 3.099, 7.69], [8.389, 9.945, 16.817], [5.626, 4.54, 5.459], [3.855, 8.33, 7.774], [4.02, 8.399, 6.144], [4.667, 7.1, 5.408], [5.421, 1.825, 5.72], [1.115, 1.322, 7.9], [5.508, 10.396, 10.546], [2.792, 3.655, 7.735], [5.012, 0.698, 8.07], [2.661, 8.774, 8.796], [3.067, 4.83, 5.34], [4.028, 3.855, 12.198], [8.626, 5.834, 9.035], [5.984, 8.465, 18.202], [6.49, 3.192, 21.156], [3.02, 2.128, 25.02], [1.742, 5.793, 15.179], [4.828, 9.664, 20.94], [6.403, 8.399, 20.856], [8.27, 8.526, 24.593], [3.018, 5.94, 23.498], [1.27, 8.527, 24.596], [1.27, 3.276, 24.595], [8.27, 7.053, 23.205], [9.974, 0.376, 21.324], [1.269, 9.778, 23.011], [3.096, 6.967, 17.484], [1.27, 1.805, 23.205], [6.521, 7.381, 25.019], [1.27, 4.528, 23.013], [6.689, 6.833, 19.508], [10.018, 9.82, 24.966], [2.827, 4.125, 17.136], [4.758, 5.944, 19.486], [6.718, 5.977, 17.518], [10.019, 2.128, 25.019], [10.076, 3.094, 21.095], [4.77, 8.526, 24.596], [8.269, 1.803, 23.205], [3.398, 0.934, 15.72], [6.519, 5.94, 23.497], [4.741, 2.966, 19.386], [2.939, 3.138, 21.048], [6.56, 5.684, 21.298], [8.438, 8.078, 19.386], [3.019, 7.379, 25.021], [8.41, 5.648, 19.494], [6.518, 0.69, 23.495], [10.019, 7.379, 25.021], [6.536, 0.444, 21.367], [3.244, 8.44, 20.634], [4.767, 4.526, 23.014], [1.294, 9.54, 20.872], [8.269, 9.777, 23.009], [2.837, 6.804, 19.522], [4.768, 9.776, 23.012], [1.235, 0.418, 19.499], [3.017, 9.821, 24.969], [3.019, 0.691, 23.496], [1.27, 7.054, 23.206], [10.02, 0.691, 23.494], [6.519, 2.13, 25.02], [6.519, 4.572, 24.971], [8.717, 6.102, 15.23], [10.058, 5.702, 21.358], [8.269, 3.275, 24.596], [4.77, 1.804, 23.206], [2.414, 10.03, 14.723], [4.769, 7.052, 23.209], [8.267, 4.527, 23.012], [3.016, 4.571, 24.972], [8.278, 4.233, 20.912], [10.02, 5.94, 23.496], [8.243, 9.532, 20.874], [2.958, 5.671, 21.32], [10.017, 8.35, 21.214], [3.079, 1.648, 19.602], [4.748, 4.369, 20.858], [10.019, 4.569, 24.969], [8.218, 0.387, 19.419], [6.503, 1.8, 19.663], [6.52, 9.821, 24.968], [1.256, 4.228, 20.888], [9.934, 1.618, 19.619], [4.77, 3.275, 24.597], [6.786, 5.954, 15.766], [6.589, 9.299, 16.715], [10.098, 1.3, 11.828], [10.054, 1.578, 17.321], [6.674, 7.926, 15.489], [2.81, 1.401, 17.545], [1.813, 2.238, 15.385], [10.054, 6.798, 17.696], [8.273, 2.88, 19.394], [5.319, 0.008, 16.074], [10.014, 6.968, 19.791], [3.24, 5.662, 16.204], [10.615, 4.296, 16.564], [10.369, 6.174, 16.059], [4.795, 0.424, 19.404], [4.903, 5.79, 15.275], [1.245, 2.863, 17.004], [4.695, 2.348, 15.138], [1.128, 8.072, 19.419], [1.174, 5.605, 19.414], [6.452, 2.308, 15.806], [8.097, 1.464, 15.302], [0.645, 6.342, 11.56], [6.46, 2.043, 17.566], [3.033, 0.401, 21.352], [6.976, 4.05, 15.468], [0.75, 9.247, 14.163], [1.2, 2.89, 19.069]]}, "run_times": ["melt and quench of 2 cells with the learned potential PET-MAD, 64 runs (172 atoms): 2,460 to 5,323 s each on 4 vCPUs (AMD EPYC, Intel Xeon).", "r²SCAN relaxation, 128 runs (172 atoms): 103 to 619 s each on 16 vCPUs (AMD EPYC, Intel Xeon).", "HSE06 single point, 4 runs (172 atoms): 422 to 573 s each on 16 vCPUs (AMD EPYC)."]}